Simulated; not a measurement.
{"formula": "Mg2Pd9Sb", "space_group": "P4/mmm", "property": "electric field gradients and quadrupole couplings", "method": {"name": "r²SCAN", "program": "our DFT code", "known_error": "In our tests on 74 crystals, 83 quadrupole couplings of various elements lay typically 10% from the measured ones, and within 25% four times in five, though small ones can be far off."}, "notes": ["The gradients are for atoms at rest. Vzz is the tensor's principal value of largest size. A coupling is the size of eQVzz/h, for the isotope's tabulated quadrupole moment Q (Stone, IAEA, INDC(NDS)-0833, 2021). A site's number counts its element's sites in the structure's order.", "Spin–orbit coupling is left out, which can move the gradients at and beside Sb. In our tests it moved some heavy elements' by next to nothing, and Bi's in Bi₂Se₃ by over half."], "caution": "Some of these results are doubtful; see the notes after them.", "structure": {"cell": {"a": 3.973, "c": 11.811}, "sites": [["Mg", "2g", 0, 0, 0.3375], ["Pd", "1c", 0.5, 0.5, 0], ["Pd", "2e", 0, 0.5, 0.5], ["Pd", "2h", 0.5, 0.5, 0.3346], ["Pd", "4i", 0, 0.5, 0.1695], ["Sb", "1a", 0, 0, 0]], "relaxed_in": "r²SCAN", "starting_structure": "a calculated one from the Alexandria database"}, "values": {"sites": {"Mg": {"Vzz_1e21_V_per_m2": 0.13, "asymmetry": 0.0, "isotope": "25Mg", "quadrupole_coupling_size_MHz": 0.635, "highest_NQR_line_MHz": 0.191}, "Pd1": {"Vzz_1e21_V_per_m2": -6.95, "asymmetry": 0.0, "isotope": "105Pd", "quadrupole_coupling_size_MHz": 111, "highest_NQR_line_MHz": 33.3}, "Pd2": {"Vzz_1e21_V_per_m2": -2.92, "asymmetry": 0.62, "isotope": "105Pd", "quadrupole_coupling_size_MHz": 46.7, "highest_NQR_line_MHz": 13.2}, "Pd3": {"Vzz_1e21_V_per_m2": -3.02, "asymmetry": 0.0, "isotope": "105Pd", "quadrupole_coupling_size_MHz": 48.3, "highest_NQR_line_MHz": 14.5}, "Pd4": {"Vzz_1e21_V_per_m2": -6.04, "asymmetry": 0.14, "isotope": "105Pd", "quadrupole_coupling_size_MHz": 96.3, "highest_NQR_line_MHz": 28.8}, "Sb": {"Vzz_1e21_V_per_m2": 0.84, "asymmetry": 0.0, "Vzz_axis": "along c", "isotope": "121Sb", "quadrupole_coupling_size_MHz": 11.0, "highest_NQR_line_MHz": 3.31}}}, "ground_state": {"method": "r²SCAN", "program": "our DFT code", "energy_above_hull_meV_per_atom": 15, "magnetic_order": "none"}, "notes_on_the_results": {"notes": ["By Löwdin's projections, Sb's p orbital along the axis of Vzz holds 1.04 electrons, and the two across it 1.03 each on average. These counts move charge from anions to cations, so they compare only between sites with like neighbours, and to about 0.03 electron. In our tests an imbalance of under 0.2 electron followed the gradient poorly.", "The gradient at Pd1, Pd2, Pd3 and Pd4 is what is left of large parts that cancel. In our repeats of gradients over 0.3 × 10²¹ V/m² that passed our other checks, our DFT code's and VASP's sizes differed by over a quarter at 3 of 36 sites of Pd and 12 of 55 of Pt.", "At Mg, Pd1, Pd2, Pd3 and Pd4, a coarser mesh of k-points may change the gradient by up to a quarter, or by 0.04 × 10²¹ V/m² where it is small."]}, "run_times": {"this_property": ["Our DFT code, r²SCAN single point with electric field gradients (12 atoms, 1,014 k-points): 16 s on 16 vCPUs (AMD EPYC).", "Our DFT code, r²SCAN single point with electric field gradients (12 atoms, 486 k-points): 27 s on 4 vCPUs (AMD EPYC).", "Our DFT code, r²SCAN single point (12 atoms, 486 k-points): 39 s on 4 vCPUs (AMD EPYC).", "Together these used 8.7 vCPU-minutes."]}}